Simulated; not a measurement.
{"formula": "PbBPO5", "space_group": "P3_121", "property": "lattice thermal conductivity", "of": {"temperature_K": 300}, "method": {"name": "harmonic phonons by finite displacements in r²SCAN", "program": "Our DFT code for the forces and phonopy 4.13 for the interpolation, with our own scripts for the force constants and sums", "known_error": "In our tests of r²SCAN, 11 of 136 crystals with a measured structure had an imaginary mode, and in 7 crystals whose lowest mode was at 20i to 73i cm⁻¹, VASP's lay within 9 cm⁻¹ of it."}, "notes": ["The vibrations are calculated without spin–orbit coupling, which can shift them with such heavy atoms.", "The remaining notes are on the crystal's structure and ground state.", "The gap in r²SCAN is typically 20 to 30% too narrow, by our tests.", "With spin–orbit coupling a gap in r²SCAN is usually too narrow, so it needn't be nearer the real one than the gap without."], "caution": "Some of these results are doubtful; see the notes after them.", "structure": {"cell": {"a": 6.929, "c": 6.875}, "sites": [["Pb", "3a", 0.3897, 0, "1/3"], ["B", "3a", 0.902, 0, "1/3"], ["P", "3b", 0.4009, 0, "5/6"], ["O", "3b", 0.9564, 0, "5/6"], ["O", "6c", 0.1381, 0.5824, 0.3102], ["O", "6c", 0.1473, 0.3328, 0.0396]], "relaxed_in": "r²SCAN", "starting_structure": "a calculated one from the Materials Project"}, "values": {"conductivity_W_per_m_K": null}, "ground_state": {"method": "r²SCAN", "program": "our DFT code", "energy_above_hull_meV_per_atom": 0, "magnetic_order": "none"}, "notes_on_the_results": {"notes": ["No conductivity was calculated, since the Boltzmann equation needs every phonon to be real.", "There are imaginary modes at 1 of the 4 wavevectors that were calculated. The lowest calculated mode is 33i cm⁻¹ at Γ. It has 82% of its kinetic energy on O and 14% on Pb. O moves furthest. So the crystal would distort at 0 K, unless zero-point motion prevents it. Heat can make such a structure stable, which harmonic phonons can't show."]}, "run_times": {"this_property": ["Our DFT code, r²SCAN single point (24 atoms, 48 k-points): 17 s on 4 vCPUs (AMD EPYC).", "Our DFT code, r²SCAN single point, 116 runs: from 7 s (24 atoms, 48 k-points) to 23 s (48 atoms, 24 k-points) on 16 vCPUs (AMD EPYC), summing to 29 min.", "Our DFT code, r²SCAN DFPT permittivity and Born charges with their ground state (24 atoms, 48 k-points, further k-points of its own for the field's response): 13 s on 16 vCPUs (AMD EPYC).", "phonopy, phonon spectrum and thermal properties from given force constants (24 atoms): 7 s on 4 vCPUs (AMD EPYC).", "phonopy, phonon density of states from given force constants (24 atoms): 4 s on 4 vCPUs (AMD EPYC).", "Together these used 7.8 vCPU-hours."]}}